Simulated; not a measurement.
{"material": "La₂Ni₃ on BP(110)", "family": "metallic compounds on III–V and II–VI semiconductors", "design": {"semiconductor": "BP", "face": "(110)", "contact": "La2Ni3"}, "name": "La₂Ni₃ on BP(110)", "semiconductor": "BP", "semiconductor_face": "(110)", "contact": "La2Ni3", "contact_structure": "relaxed from COD 1540869", "contact_space_group": "Cmce", "spin": "none, so any magnetic order is left out", "terminating_element": null, "segregated_element": null, "method": "Periodic cells of alternating semiconductor and contact, each with two interfaces and its own orientation of the contact, which takes the strain. The learned potential PET-MAD chose each cell's endings and arrangement. Our DFT code then relaxed all but the semiconductor's middle in r²SCAN (PAW, 480 eV). A barrier joins r²SCAN's Fermi level to the bulk's HSE06 band edges through the electrostatic potential in that middle, with spin–orbit coupling in the valence edge. It and the interface energy are means of the cell's two interfaces. The interface energy is against the bulk semiconductor and the strained contact, whose strain energy is the learned potential's, at the chemical potentials given, which are in the middle of any range that is left free, and against the pure element for any added atoms. That with no reservoir has each cell at the potentials that favour it least, of those that the two crystals allow. A relaxation has settled once its forces are under 0.12 eV/Å and the next step promises under 0.03 eV, or once they are under 0.35 eV/Å and two steps have gained under 0.03 eV.", "check_against_measurements": {"summary": "This method failed its comparison with measurements on such contacts. Against 47 published barriers of cleanly laid contacts on III–V crystals, nearly all pure metals and two on an antimony-covered face, it was 0.30 eV off (root mean square), and 0.19 eV too low on average. The difference between two contacts on one crystal was 0.22 eV off, which is worse than the 0.17 eV of predicting none, though the difference between two semiconductors under one metal did beat that. These compounds, the ordered alloys and interface energies are unchecked. So these values are this method's, and aren't known to be a real contact's.", "properties": {}}, "notes": ["every interface is clean and at 0 K; the search lets the outer 3 to 4 Å of each crystal mix, which for a reactive metal can take up most or all of the contact, as that may be only 11 Å thick", "the search is short and can miss the lowest arrangement, and the barriers have no image lowering or band bending", "the k-mesh is shifted to leave out the zone's centre, so states at a band's very edge aren't sampled; a negative barrier means that the Fermi level lies in the band, and its size is rough", "VASP supplied the band edges' small steps from the k-mesh to the true extrema, and the spin–orbit shift"], "caution": "Some of these results are doubtful; see the notes after them.", "electron_barrier_eV": 1.31, "hole_barrier_eV": 0.64, "hse06_band_gap_eV": 1.95, "interface_energy_J_per_m2": -0.42, "interface_energy_with_no_reservoir_J_per_m2": 0.21, "values_are": "means over the cells", "cells_without_a_result": 0, "barrier_standard_error_eV": 0.14, "barrier_standard_error_is": "from the 0.14 eV by which such a contact's cells usually scatter", "chemical_potentials_against_the_elements_eV": {"B": -0.48, "P": -0.48, "La": -0.34, "Ni": -0.23}, "cells": [{"contact_face": "(110)", "contact_strains_percent": [2.4, -0.9], "area_angstrom2": 43.6, "formula": "B38La12Ni18P45", "electron_barrier_eV": 1.31, "hole_barrier_eV": 0.64, "interface_energy_J_per_m2": -0.42, "rough_electron_barriers_at_the_semiconductors_upper_and_lower_faces_from_the_field_in_its_middle_eV": [1.21, 1.4], "k_mesh": [6, 4, 1], "largest_force_eV_per_angstrom": 0.076, "relaxation_settled": true, "thickest_mixed_layer_angstrom": 3.5, "contact_atoms": 30, "contact_atoms_over_3.6_angstrom_from_the_semiconductors": 8, "structure_from_the_learned_potential": {"lattice_angstrom": [[3.205, 4.532, 0.0], [-6.409, 4.532, 0.0], [-2.039, 3.448, 36.274]], "species": ["Ni", "P", "Ni", "La", "Ni", "Ni", "La", "La", "P", "P", "P", "B", "B", "P", "B", "B", "P", "P", "P", "P", "B", "B", "P", "B", "B", "P", "B", "P", "B", "P", "B", "P", "B", "P", "B", "P", "B", "P", "B", "P", "B", "P", "B", "P", "B", "P", "B", "P", "B", "P", "B", "P", "B", "P", "B", "P", "B", "P", "B", "P", "B", "P", "B", "P", "B", "P", "B", "P", "B", "P", "B", "P", "B", "P", "B", "P", "P", "B", "P", "B", "P", "B", "B", "P", "B", "P", "P", "P", "Ni", "La", "Ni", "La", "P", "Ni", "Ni", "P", "La", "Ni", "Ni", "La", "Ni", "La", "Ni", "Ni", "La", "Ni", "La", "Ni", "Ni", "La", "Ni", "La", "Ni"], "cartesian_positions_angstrom": [[1.548, 3.49, -14.471], [-3.105, 6.836, -14.045], [-0.971, 3.558, -14.045], [0.436, 0.885, -13.463], [-1.956, 5.42, -12.836], [-3.324, 7.24, -11.87], [0.353, 3.969, -11.6], [-3.537, 3.377, -11.556], [-2.095, 5.76, -10.617], [-1.146, 1.476, -10.595], [-4.861, 5.903, -10.56], [-3.145, 8.925, -10.554], [-1.65, 6.755, -8.859], [-3.195, 7.967, -8.836], [1.593, 2.314, -8.81], [-1.53, 2.286, -8.797], [-3.206, 3.315, -8.783], [0.012, 3.471, -8.737], [-1.619, 5.638, -7.239], [-4.797, 5.665, -7.232], [-3.215, 4.501, -7.224], [0.012, 0.004, -7.218], [-1.582, 1.131, -7.216], [0.014, 4.565, -7.172], [-1.61, 6.789, -5.628], [-3.208, 3.393, -5.608], [1.607, 2.267, -5.617], [-3.2, 7.934, -5.616], [-1.593, 2.273, -5.615], [0.006, 3.41, -5.597], [-3.205, 4.532, -4.006], [-1.602, 5.665, -4.006], [0.0, 0.0, -4.006], [-4.807, 5.665, -4.006], [0.0, 4.532, -4.006], [-1.602, 1.133, -4.006], [-1.602, 6.798, -2.403], [-3.205, 3.399, -2.403], [1.602, 2.266, -2.403], [-3.205, 7.931, -2.403], [-1.602, 2.266, -2.403], [0.0, 3.399, -2.403], [-3.205, 4.532, -0.801], [-1.602, 5.665, -0.801], [0.0, 0.0, -0.801], [-4.807, 5.665, -0.801], [0.0, 4.532, -0.801], [-1.602, 1.133, -0.801], [-1.602, 6.798, 0.801], [-3.205, 3.399, 0.801], [1.602, 2.266, 0.801], [-3.205, 7.931, 0.801], [-1.602, 2.266, 0.801], [0.0, 3.399, 0.801], [-3.205, 4.532, 2.403], [-1.602, 5.665, 2.403], [0.0, 0.0, 2.403], [-4.807, 5.665, 2.403], [0.0, 4.532, 2.403], [-1.602, 1.133, 2.403], [-1.602, 6.798, 4.006], [-3.205, 3.399, 4.006], [1.602, 2.266, 4.006], [-3.205, 7.931, 4.006], [-1.602, 2.266, 4.006], [0.0, 3.399, 4.006], [-3.205, 4.523, 5.624], [-1.606, 5.663, 5.601], [-0.006, 0.002, 5.6], [-4.809, 5.658, 5.603], [-0.004, 4.529, 5.621], [-1.606, 1.138, 5.63], [-1.61, 6.792, 7.198], [-3.211, 7.932, 7.189], [1.6, 2.269, 7.192], [-3.213, 3.378, 7.238], [-0.002, 3.391, 7.232], [-1.609, 2.257, 7.263], [-1.612, 5.636, 8.751], [-0.01, 0.025, 8.768], [-4.81, 5.642, 8.782], [-3.215, 4.535, 8.828], [0.003, 4.535, 8.836], [-1.61, 1.15, 8.908], [1.655, 2.342, 10.219], [-3.207, 7.891, 10.31], [0.049, 3.33, 10.454], [-3.322, 3.557, 10.568], [-1.692, 2.206, 10.888], [-1.611, 5.817, 11.591], [1.683, 3.42, 12.021], [-5.389, 5.114, 12.281], [1.307, 5.481, 12.656], [-3.018, 3.358, 12.762], [-3.643, 7.087, 14.154], [-0.027, 6.35, 14.306], [-0.474, 3.316, 14.161], [2.18, 5.013, 14.642], [-1.867, 5.954, 15.43], [-4.482, 4.341, 15.422], [0.506, 5.76, 16.301], [-4.207, 7.523, 16.78], [-0.304, 1.293, 16.923], [-1.189, 6.924, 17.62], [-1.704, 3.725, 17.577], [-5.113, 4.657, 18.302], [0.995, 5.21, 19.291], [0.498, 2.283, 19.113], [-3.485, 3.48, 19.664], [-2.788, 6.406, 19.71], [-1.271, 2.841, 20.7], [-5.424, 5.087, 21.295], [1.236, 3.532, 21.425]]}, "structure_relaxed_in_r2scan": {"lattice_angstrom": [[3.205, 4.532, 0.0], [-6.409, 4.532, 0.0], [-1.951, 3.353, 36.313]], "species": ["Ni", "P", "Ni", "La", "Ni", "Ni", "La", "La", "P", "P", "P", "B", "B", "P", "B", "B", "P", "P", "P", "P", "B", "B", "P", "B", "B", "P", "B", "P", "B", "P", "B", "P", "B", "P", "B", "P", "B", "P", "B", "P", "B", "P", "B", "P", "B", "P", "B", "P", "B", "P", "B", "P", "B", "P", "B", "P", "B", "P", "B", "P", "B", "P", "B", "P", "B", "P", "B", "P", "B", "P", "B", "P", "B", "P", "B", "P", "P", "B", "P", "B", "P", "B", "B", "P", "B", "P", "P", "P", "Ni", "La", "Ni", "La", "P", "Ni", "Ni", "P", "La", "Ni", "Ni", "La", "Ni", "La", "Ni", "Ni", "La", "Ni", "La", "Ni", "Ni", "La", "Ni", "La", "Ni"], "cartesian_positions_angstrom": [[1.405, 3.557, -14.585], [-3.265, 6.89, -14.037], [-1.051, 3.613, -14.057], [0.337, 0.931, -13.522], [-1.98, 5.524, -12.884], [-3.49, 7.188, -11.827], [0.325, 4.12, -11.613], [-3.704, 3.53, -11.518], [-2.05, 5.76, -10.645], [-1.027, 1.505, -10.55], [-5.081, 5.974, -10.543], [-3.221, 8.85, -10.562], [-1.619, 6.75, -8.874], [-3.206, 7.926, -8.818], [1.575, 2.297, -8.755], [-1.504, 2.297, -8.766], [-3.175, 3.333, -8.796], [0.027, 3.509, -8.738], [-1.609, 5.646, -7.237], [-4.796, 5.642, -7.213], [-3.2, 4.502, -7.213], [0.008, -0.01, -7.206], [-1.572, 1.136, -7.198], [0.021, 4.58, -7.155], [-1.607, 6.793, -5.623], [-3.202, 3.389, -5.608], [1.607, 2.259, -5.611], [-3.201, 7.925, -5.609], [-1.586, 2.276, -5.606], [0.012, 3.41, -5.596], [-3.205, 4.532, -4.006], [-1.602, 5.665, -4.006], [0.0, 0.0, -4.006], [-4.807, 5.665, -4.006], [0.0, 4.532, -4.006], [-1.602, 1.133, -4.006], [-1.602, 6.798, -2.403], [-3.205, 3.399, -2.403], [1.602, 2.266, -2.403], [-3.205, 7.931, -2.403], [-1.602, 2.266, -2.403], [0.0, 3.399, -2.403], [-3.205, 4.532, -0.801], [-1.602, 5.665, -0.801], [0.0, 0.0, -0.801], [-4.807, 5.665, -0.801], [0.0, 4.532, -0.801], [-1.602, 1.133, -0.801], [-1.602, 6.798, 0.801], [-3.205, 3.399, 0.801], [1.602, 2.266, 0.801], [-3.205, 7.931, 0.801], [-1.602, 2.266, 0.801], [0.0, 3.399, 0.801], [-3.205, 4.532, 2.403], [-1.602, 5.665, 2.403], [0.0, 0.0, 2.403], [-4.807, 5.665, 2.403], [0.0, 4.532, 2.403], [-1.602, 1.133, 2.403], [-1.602, 6.798, 4.006], [-3.205, 3.399, 4.006], [1.602, 2.266, 4.006], [-3.205, 7.931, 4.006], [-1.602, 2.266, 4.006], [0.0, 3.399, 4.006], [-3.198, 4.532, 5.619], [-1.598, 5.669, 5.602], [0.0, 0.005, 5.598], [-4.802, 5.664, 5.601], [0.002, 4.536, 5.61], [-1.6, 1.138, 5.621], [-1.598, 6.808, 7.191], [-3.2, 7.938, 7.189], [1.606, 2.276, 7.189], [-3.196, 3.395, 7.23], [0.009, 3.399, 7.211], [-1.596, 2.268, 7.245], [-1.593, 5.685, 8.776], [0.004, 0.021, 8.779], [-4.805, 5.648, 8.782], [-3.201, 4.55, 8.845], [0.006, 4.557, 8.812], [-1.588, 1.149, 8.874], [1.631, 2.363, 10.221], [-3.177, 7.877, 10.318], [0.031, 3.366, 10.408], [-3.333, 3.505, 10.527], [-1.676, 2.199, 10.847], [-1.596, 5.827, 11.622], [1.66, 3.458, 11.964], [-5.336, 5.118, 12.328], [1.356, 5.525, 12.667], [-2.943, 3.397, 12.725], [-3.702, 7.185, 14.112], [0.01, 6.415, 14.319], [-0.46, 3.396, 14.107], [2.165, 5.129, 14.71], [-1.95, 5.959, 15.307], [-4.545, 4.259, 15.475], [0.352, 5.613, 16.323], [-4.314, 7.466, 16.75], [-0.418, 1.185, 17.016], [-1.314, 6.787, 17.601], [-1.761, 3.589, 17.506], [-5.142, 4.55, 18.313], [0.917, 5.13, 19.338], [0.483, 2.168, 19.104], [-3.469, 3.388, 19.586], [-2.778, 6.339, 19.705], [-1.266, 2.788, 20.69], [-5.46, 5.078, 21.301], [1.263, 3.469, 21.538]]}}], "notes_on_the_results": {"notes": ["in cell 1 the two interfaces together are rich in the semiconductor's anions, as the search could choose among a face's endings and add atoms; a real contact with fewer to draw on could have another barrier", "in its cell the two crystals have mixed, so the interface isn't abrupt: the barrier there is that of the mixed layer found, and not of the contact's own crystal and face, and the interface energy includes the heat of that reaction, as far as this thin cell and short search let it go", "the search could add or remove atoms at the chemical potentials given, as if from a reservoir, and the interface energy includes what that gained; had the two crystals been their only source, with pure elements left over, the same cells would give 0.21 J/m², or less if those elements reacted in turn"]}, "run_times": ["structure search with the learned potential PET-MAD, 2 runs (113 to 200 atoms): 454 to 1,020 s each on 16 vCPUs (AMD EPYC, Intel Xeon).", "r²SCAN relaxation in our DFT code (113 atoms): 129 s on 16 vCPUs (AMD EPYC).", "r²SCAN single point in our DFT code (113 atoms): 478 s on 16 vCPUs (AMD EPYC)."]}